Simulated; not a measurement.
{"formula": "BaRh2Ga3", "space_group": "Cmcm", "property": "plasma frequency and Fermi velocity", "method": {"name": "r²SCAN", "program": "The DFT code and BoltzTraP2 26.3.1", "known_error": "In our tests on 28 metals, its plasma frequencies missed the measured ones by 13% in the median and were mostly too high, most of all in the magnets Fe and FeSn, at 1.7 and 2.6 times the measured."}, "notes": ["BoltzTraP2 interpolated the bands from 1053 irreducible k-points. The sums over the Fermi surface are at 300 K, without spin–orbit coupling. The plasma frequency is Drude's, unscreened. All electrons are taken to have one mean free path λ, which isn't calculated. Correlations that make electrons heavier are left out."], "structure": {"cell": {"a": 10.67, "b": 7.692, "c": 5.684}, "sites": [["Ba", "4c", 0, 0.151, 0.25], ["Rh", "8e", 0.3091, 0, 0], ["Ga", "4c", 0, 0.5787, 0.25], ["Ga", "8g", 0.1998, 0.7805, 0.25]], "relaxed_in": "r²SCAN", "starting_structure": "a calculated one from the Open Quantum Materials Database"}, "values": {"plasma_frequency_eV": 3.3, "rms_fermi_velocity_1e5_m_per_s": 4.53, "resistivity_times_mean_free_path_1e-16_ohm_m2": 21.7, "lowest_plasma_frequency_eV": 3.24, "highest_plasma_frequency_eV": 3.34, "resistivity_times_mean_free_path_along_best_axis_1e-16_ohm_m2": 21.5, "resistivity_times_mean_free_path_along_worst_axis_1e-16_ohm_m2": 22.0}, "ground_state": {"method": "r²SCAN", "program": "dft", "energy_above_hull_meV_per_atom": 0, "magnetic_order": "none"}, "notes_on_the_results": {"notes": ["The plasma frequency is 3.34 eV along a, 3.31 along c and 3.24 along b, with a root mean square of 3.30. On their own k-mesh, these sums have 0.39 states per eV and atom at the Fermi level.", "The resistivity times λ is 21.5 × 10⁻¹⁶ Ω m² along c, 21.5 along a and 22.0 along b, with a harmonic mean of 21.7."]}, "run_times": {"this_property": ["r²SCAN single point with band energies, 7 runs (12 atoms, 192 k-points): from 10 s (bands at 63 k-points) to 36 s (bands at 1,053 k-points) on 16 vCPUs, summing to 3.0 min.", "BoltzTraP2, band interpolation and Boltzmann transport, 4 runs (12 atoms, 6 bands): from 4 s (63 irreducible k-points) to 9 s (1,053 irreducible k-points) on 4 vCPUs (AMD EPYC), summing to 22 s.", "Together these used 50 vCPU-minutes."]}}